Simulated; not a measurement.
{"formula": "TlBa6I5", "space_group": "C2/m", "property": "electric field gradients and quadrupole couplings", "method": {"name": "r²SCAN+rVV10", "program": "dft", "known_error": "In our tests on 74 crystals, 83 quadrupole couplings of various elements lay typically 10% from the measured ones, and within 25% four times in five, though small ones can be far off."}, "notes": ["The gradients are for atoms at rest. Vzz is the tensor's principal value of largest size. A coupling is the size of eQVzz/h, for the isotope's tabulated quadrupole moment Q (Stone, IAEA, INDC(NDS)-0833, 2021). A site's number counts its element's sites in the structure's order.", "Spin–orbit coupling is left out, which can move the gradients at and beside Tl and I. In our tests it moved some heavy elements' by next to nothing, and Bi's in Bi₂Se₃ by over half."], "caution": "Some of these results are doubtful; see the notes after them.", "structure": {"cell": {"a": 8.692, "b": 14.841, "c": 8.534, "beta": 109.12}, "sites": [["Tl", "2a", 0, 0, 0], ["Ba", "4i", 0.2338, 0, 0.7536], ["Ba", "8j", 0.2375, 0.1596, 0.2376], ["I", "2d", 0, 0.5, 0.5], ["I", "4g", 0, 0.3361, 0], ["I", "4h", 0, 0.1756, 0.5]], "relaxed_in": "r²SCAN+rVV10", "starting_structure": "a calculated one from the Alexandria database"}, "values": {"sites": {"Tl": {"Vzz_1e21_V_per_m2": null}, "Ba1": {"Vzz_1e21_V_per_m2": -7.3, "asymmetry": 0.07, "isotope": "137Ba", "quadrupole_coupling_size_MHz": 41.7, "highest_NQR_line_MHz": 20.9}, "Ba2": {"Vzz_1e21_V_per_m2": -7.65, "asymmetry": 0.1, "isotope": "137Ba", "quadrupole_coupling_size_MHz": 43.6, "highest_NQR_line_MHz": 21.9}, "I1": {"Vzz_1e21_V_per_m2": -4.36, "asymmetry": 0.69, "Vzz_axis": "at 42° to its shortest bond (to Ba)", "isotope": "127I", "quadrupole_coupling_size_MHz": 72.5, "highest_NQR_line_MHz": 20.2}, "I2": {"Vzz_1e21_V_per_m2": 2.83, "asymmetry": 0.13, "Vzz_axis": "at 66° to its shortest bond (to Ba)", "isotope": "127I", "quadrupole_coupling_size_MHz": 47.1, "highest_NQR_line_MHz": 14.1}, "I3": {"Vzz_1e21_V_per_m2": -3.14, "asymmetry": 0.45, "Vzz_axis": "at 30° to its shortest bond (to Ba)", "isotope": "127I", "quadrupole_coupling_size_MHz": 52.3, "highest_NQR_line_MHz": 15.1}}}, "ground_state": {"method": "r²SCAN+rVV10", "program": "dft", "energy_above_hull_meV_per_atom": 0, "magnetic_order": "none"}, "notes_on_the_results": {"notes": ["In 10²¹ V/m², Vzz comes out as −1.18 (asymmetry 0.02) at Tl. That isn't given as a value, since it changes much with the k-points.", "By Löwdin's projections, I1's p orbital along the axis of Vzz holds 1.74 electrons, and the two across it 1.75 each on average; I2's p orbital along the axis of Vzz holds 1.75 electrons, and the two across it 1.74 each on average; I3's p orbital along the axis of Vzz holds 1.74 electrons, and the two across it 1.75 each on average. These counts move charge from anions to cations, so they compare only between sites with like neighbours, and to about 0.03 electron. In our tests an imbalance of under 0.2 electron followed the gradient poorly.", "At Ba1 and Ba2, a coarser mesh of k-points may change the gradient by up to a quarter, or by 0.04 × 10²¹ V/m² where it is small."]}, "run_times": {"this_property": ["r²SCAN+rVV10 single point with electric field gradients, 2 runs (12 atoms): 35 s (192 k-points) and 53 s (448 k-points) on 16 vCPUs (Intel Xeon).", "r²SCAN+rVV10 single point (12 atoms, 192 k-points): 44 s on 16 vCPUs (Intel Xeon).", "Together these used 35 vCPU-minutes."]}}